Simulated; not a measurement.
{"series": "The size of Ni on a site of Co in metals", "what_changes": "the host", "about": "These values are gathered from the members' own records, and the series may have further members that aren't given here. A pair of members is compared in the methods that have both. The methods disagree on it if two put it in opposite orders, each by more than any stated margin, and it's otherwise too close to tell if one is within that margin. Signs are counted likewise. A percentage is null where the mean size is within the margin. Agreement between methods doesn't show that they're right.", "quantities": [{"quantity": "the relaxation volume, in Å³", "methods_and_checks": ["Plane-wave PAW DFT, from supercells' stresses, with each method on its own lattice. On about 4×4×4 k-points the main method (PBEsol, or RPBE in Fe, Co and Ni) missed 63 measured volumes of solutes and vacancies in elemental metals by just over 25% of their mean size on average, with every clear sign right, which narrowly fails a mark that was set beforehand. It was worst in iron and for both vacancies that were checked, whose contractions came out about twice the measured ones. No compound was checked. The series' departures from straight lines depend on the k-mesh, and are unsure."], "members": [{"member": "B20 CoSi", "PBEsol": 0.6, "r²SCAN": 0.6, "RPBE": 0.7}, {"member": "fluorite-type CoSi2", "PBEsol": 0.8, "r²SCAN": 0.7, "RPBE": 0.9}], "agreement": {"margin": 0.7, "all methods": {"on_each_member's_sign": {"agree": 0, "disagree": 0, "too_close_to_tell": 2}, "on_each_pair's_order": {"agree": 0, "disagree": 0, "too_close_to_tell": 1}}, "r²SCAN against PBEsol": {"on_each_member's_sign": {"agree": 0, "disagree": 0, "too_close_to_tell": 2}, "on_each_pair's_order": {"agree": 0, "disagree": 0, "too_close_to_tell": 1}, "mean_difference": -0.05, "mean_absolute_difference_as_percent_of_the_mean_size": null, "mean_absolute_difference_in_changes_between_members_as_percent_of_their_mean_size": null}, "RPBE against PBEsol": {"on_each_member's_sign": {"agree": 1, "disagree": 0, "too_close_to_tell": 1}, "on_each_pair's_order": {"agree": 0, "disagree": 0, "too_close_to_tell": 1}, "mean_difference": 0.1, "mean_absolute_difference_as_percent_of_the_mean_size": null, "mean_absolute_difference_in_changes_between_members_as_percent_of_their_mean_size": null}}}]}